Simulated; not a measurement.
{"formula": "Ca2CrSbO6", "space_group": "P2_1/c", "property": "band gap and magnetic moments under pressure", "method": {"name": "r²SCAN+U (U = 1 eV on Cr), from cells of slightly less and more volume with the shape and atoms relaxed, at 0 K", "program": "dft", "known_error": "In our tests of r²SCAN on nine mostly stiff crystals without moments, the gap's dE/d ln V was on average 1.0 eV from the measured one and its dE/dP 7 meV per GPa, though a soft crystal's error per GPa can be many times that, and those tests say nothing of a magnet's slopes."}, "notes": ["The slopes leave out spin–orbit coupling, which can change them.", "The remaining notes are on the crystal's structure and ground state.", "In our tests on oxides, the gap in r²SCAN with a U missed measured ones by 0.5 eV on average, and was about as often too wide as too narrow.", "r²SCAN+U can choose the wrong magnetic order, or give one to a crystal that really has none."], "values": {"gap_slope_with_pressure_meV_per_GPa": 19.2, "gap_slope_with_log_volume_eV": -3.39, "least_direct_gap_slope_with_log_volume_eV": -3.41, "log_moment_slope_with_log_volume": 0.13, "hydrostatic_bulk_modulus_GPa": 177}, "structure": {"cell": {"a": 5.404, "b": 5.518, "c": 9.386, "beta": 124.93}, "sites": [["Ca", "4e", 0.2376, 0.0485, 0.7493], ["Cr", "2a", 0, 0, 0], ["Sb", "2d", 0.5, 0, 0.5], ["O", "4e", 0.1593, 0.2044, 0.4542], ["O", "4e", 0.2506, 0.7074, 0.4528], ["O", "4e", 0.3403, 0.0266, 0.251]], "relaxed_in": "r²SCAN+U (U = 1 eV on Cr)", "starting_structure": "a calculated one from the Open Quantum Materials Database"}, "ground_state": {"method": "r²SCAN+U", "program": "dft", "energy_above_hull_meV_per_atom": 0, "band_gap_eV": 2.27, "band_gap_with_spin_orbit_eV": 2.27, "magnetic_order": "ferromagnetic"}, "notes_on_the_results": {"notes": ["With 2% less and more volume (steps of 0.02 in ln V), and the shape and atoms relaxed, in the same magnetic order, the pressure changes by +3.69 and −3.38 GPa, which is a bulk modulus of 177 GPa. Each 1% of volume changes a by 0.34%, b by 0.32% and c by 0.35%, and the angles too.", "The r²SCAN+U gap changes by +68 meV when squeezed and by −67 meV when stretched, so dE/d ln V is −3.39 eV and dE/dP is 19.2 meV per GPa.", "The least direct gap changes by +69 meV when squeezed and by −68 meV when stretched, so its dE/d ln V is −3.41 eV and its dE/dP is 19.3 meV per GPa.", "The integral of the spin density's size, which is 0.32 μB per atom, changes by −0.24% when squeezed and by +0.27% when stretched, so d ln m/d ln V is 0.13. The net moment doesn't change.", "The remaining notes are on the crystal's structure and ground state.", "The gap depends on the magnetic order: on the k-points of the final runs in r²SCAN+U, an order with opposed spins at +2.5 meV per Cr has a gap about 0.3 eV wider than the given order's."]}, "run_times": {"this_property": ["r²SCAN+U relaxation in a fixed cell, 7 runs (20 atoms, 200 k-points, spin-polarised): from 23 s (2 steps) to 46 s (3 steps) on 16 vCPUs (AMD EPYC), summing to 3.9 min.", "r²SCAN+U single point with band energies, 3 runs (20 atoms, 200 k-points, spin-polarised): from 27 s (bands at 70 k-points) to 30 s (bands at 68 k-points) on 16 vCPUs (AMD EPYC), summing to 86 s.", "Together these used 86 vCPU-minutes."]}}